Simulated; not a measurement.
{"series": "A surface atom takes its neighbour's end group and leaves with two (the surface: Si(100)-(2×1), with one X on each dimer atom; the site: 1; the atom's end groups: X; the atom's bonds to the solid: 3; the reacting element: C; the group that moves: X)", "what_changes": "the halogen X", "about": "These values are gathered from the members' own records, and the series may have further members that aren't given here. A pair of members is compared in the methods that have both. The methods disagree on it if two put it in opposite orders, each by more than any stated margin, and it's otherwise too close to tell if one is within that margin. Signs are counted likewise. A percentage is null where the mean size is within the margin. Agreement between methods doesn't show that they're right.", "quantities": [{"quantity": "the largest rise on the whole way from the reactants to the products, any desorption included, in eV", "methods_and_checks": ["Plane-wave PAW DFT on slabs in VASP 6.6.1, with no zero-point terms. A learned potential proposed the structures, r²SCAN+rVV10 converged them, and any other method is a single point on those. Against seven measured activation energies of eliminations from silanes, halodisilanes and germanes in the gas, r²SCAN+rVV10 with zero-point terms was off by 0.18 eV on average (8%), and missed our mark on the changes between like reactions (0.28 eV off, or about 100% of their mean size). On those molecules ωB97M-V (7%) and CCSD(T) (5%) met our marks. Taking SiF₂, SiCl₂, GeCl₂ or GeBr₂ out of a whole dimer on a perfect (100) terrace needed about twice the energy that their measured desorption temperatures imply (2.1 eV or 93% more, for an assumed prefactor of 10¹⁴ per second), which missed our mark, so a real face probably loses them by another route. These checks, and any counts of repeated searches, are from calculations in our DFT code, another code. The quickest 26 of 28 steps that were searched afresh in both codes had the same sort of outcome, though in one a search found only a part of the path. Their r²SCAN+rVV10 barriers and other energies differed by a mean 0.018 eV (under 2%), and by at most 0.05 eV but for two reaction energies (0.13 and 0.28 eV), whose searches probably found different products. The other 2 weren't compared. RPBE has no dispersion term, so can put a state that dispersion binds, as it does a large adsorbed molecule, far too high. The methods' agreement is therefore also counted without it."], "members": [{"member": "F", "note": "Its own record lists a doubt.", "r²SCAN+rVV10": 6.53, "HSE06-D3(BJ)": 6.28, "rev-vdW-DF2": 5.97, "RPBE": 5.43}, {"member": "Cl", "note": "Its own record lists a doubt.", "r²SCAN+rVV10": 7.42, "HSE06-D3(BJ)": 7.45, "rev-vdW-DF2": 6.85, "RPBE": 5.84}], "agreement": {"margin": 0.03, "all methods but RPBE": {"on_each_member's_sign": {"agree": 2, "disagree": 0}, "on_each_pair's_order": {"agree": 1, "disagree": 0}}, "all methods": {"on_each_member's_sign": {"agree": 2, "disagree": 0}, "on_each_pair's_order": {"agree": 1, "disagree": 0}}, "HSE06-D3(BJ) against r²SCAN+rVV10": {"on_each_member's_sign": {"agree": 2, "disagree": 0}, "on_each_pair's_order": {"agree": 1, "disagree": 0}, "mean_difference": -0.11, "mean_absolute_difference_as_percent_of_the_mean_size": 2.0, "mean_absolute_difference_in_changes_between_members_as_percent_of_their_mean_size": 31.5}, "rev-vdW-DF2 against r²SCAN+rVV10": {"on_each_member's_sign": {"agree": 2, "disagree": 0}, "on_each_pair's_order": {"agree": 1, "disagree": 0}, "mean_difference": -0.565, "mean_absolute_difference_as_percent_of_the_mean_size": 8.1, "mean_absolute_difference_in_changes_between_members_as_percent_of_their_mean_size": 1.1}, "RPBE against r²SCAN+rVV10": {"on_each_member's_sign": {"agree": 2, "disagree": 0}, "on_each_pair's_order": {"agree": 1, "disagree": 0}, "mean_difference": -1.34, "mean_absolute_difference_as_percent_of_the_mean_size": 19.2, "mean_absolute_difference_in_changes_between_members_as_percent_of_their_mean_size": 53.9}}}, {"quantity": "the reaction energy, in eV", "methods_and_checks": ["Plane-wave PAW DFT on slabs in VASP 6.6.1, with no zero-point terms. A learned potential proposed the structures, r²SCAN+rVV10 converged them, and any other method is a single point on those. Against seven measured activation energies of eliminations from silanes, halodisilanes and germanes in the gas, r²SCAN+rVV10 with zero-point terms was off by 0.18 eV on average (8%), and missed our mark on the changes between like reactions (0.28 eV off, or about 100% of their mean size). On those molecules ωB97M-V (7%) and CCSD(T) (5%) met our marks. Taking SiF₂, SiCl₂, GeCl₂ or GeBr₂ out of a whole dimer on a perfect (100) terrace needed about twice the energy that their measured desorption temperatures imply (2.1 eV or 93% more, for an assumed prefactor of 10¹⁴ per second), which missed our mark, so a real face probably loses them by another route. These checks, and any counts of repeated searches, are from calculations in our DFT code, another code. The quickest 26 of 28 steps that were searched afresh in both codes had the same sort of outcome, though in one a search found only a part of the path. Their r²SCAN+rVV10 barriers and other energies differed by a mean 0.018 eV (under 2%), and by at most 0.05 eV but for two reaction energies (0.13 and 0.28 eV), whose searches probably found different products. The other 2 weren't compared. RPBE has no dispersion term, so can put a state that dispersion binds, as it does a large adsorbed molecule, far too high. The methods' agreement is therefore also counted without it."], "members": [{"member": "F", "note": "Its own record lists a doubt.", "r²SCAN+rVV10": 6.53, "HSE06-D3(BJ)": 6.28, "rev-vdW-DF2": 5.97, "RPBE": 5.43}, {"member": "Cl", "note": "Its own record lists a doubt.", "r²SCAN+rVV10": 7.42, "HSE06-D3(BJ)": 7.45, "rev-vdW-DF2": 6.85, "RPBE": 5.84}], "agreement": {"margin": 0.03, "all methods but RPBE": {"on_each_member's_sign": {"agree": 2, "disagree": 0}, "on_each_pair's_order": {"agree": 1, "disagree": 0}}, "all methods": {"on_each_member's_sign": {"agree": 2, "disagree": 0}, "on_each_pair's_order": {"agree": 1, "disagree": 0}}, "HSE06-D3(BJ) against r²SCAN+rVV10": {"on_each_member's_sign": {"agree": 2, "disagree": 0}, "on_each_pair's_order": {"agree": 1, "disagree": 0}, "mean_difference": -0.11, "mean_absolute_difference_as_percent_of_the_mean_size": 2.0, "mean_absolute_difference_in_changes_between_members_as_percent_of_their_mean_size": 31.5}, "rev-vdW-DF2 against r²SCAN+rVV10": {"on_each_member's_sign": {"agree": 2, "disagree": 0}, "on_each_pair's_order": {"agree": 1, "disagree": 0}, "mean_difference": -0.565, "mean_absolute_difference_as_percent_of_the_mean_size": 8.1, "mean_absolute_difference_in_changes_between_members_as_percent_of_their_mean_size": 1.1}, "RPBE against r²SCAN+rVV10": {"on_each_member's_sign": {"agree": 2, "disagree": 0}, "on_each_pair's_order": {"agree": 1, "disagree": 0}, "mean_difference": -1.34, "mean_absolute_difference_as_percent_of_the_mean_size": 19.2, "mean_absolute_difference_in_changes_between_members_as_percent_of_their_mean_size": 53.9}}}]}